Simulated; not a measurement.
{"material": "amorphous SiO₂/largely crystalline HfO₂ with an oxide layer of Sr, at 10.9×10¹⁴ cations/cm²", "family": "thinner and thicker dipole layers between amorphous silica and largely crystalline hafnia", "design": {"dopant": "Sr", "codopant": null, "share": 50, "cations": 12}, "added_cations_1e14_per_cm2": {"Sr": 10.88}, "method": "Learned potentials made this structure. NEP89 quenched the two films, and PET-MAD relaxed them, and then, with every mass set to 25 u, melted the middle of the stack at 5000 K, held it at 3200 K for 4.5 ps, cooled it to 1400 K in 9 ps and then to 100 K, and relaxed it. r²SCAN at 500 eV (PAW, Γ point, dipole correction) then relaxed it for up to 12 steps, towards 0.12 eV/Å. Atoms tagged 0 stayed where the potentials put them, and those tagged 2 moved as one body. The undoped stacks' and crystalline oxides' values were calculated beforehand in the DFT code, with the same PAW files. A threshold shift is the vacuum step of a blank, which is the same stack with a layer of HfO₂, less this stack's. The blank's layer has as many cations as this one. What HSE06 adds to the blank is taken from a blank with eight. No cell was tested for whether bonds still join the silica to the hafnia.", "check_against_measurements": "At this dose the method failed its check. With La, Al and Y, mean shifts from the blank were 0.37 V off, where predicting no shift gives 0.29, though the three came out in the measured order. From the stack with no layer, which wasn't the check's zero, they were 0.20 V off. The measured values were interpolated or scaled from other doses, and the other elements and quantities are unchecked at this one. Measured with Sr alone, in other stacks: the most negative of five caps of unknown dose (Kirsch et al., Applied Physics Letters, 2008), whose shifts were 0.25 to 0.6 V in size (Sivasubramani et al., VLSI Symposium 2007).", "limits": "There is no silicon channel, gate metal or fixed charge, and the layer was put at the interface by hand. The potentials have no explicit long-range electrostatics. PET-MAD's energies favour large dipoles more than r²SCAN's do, so it probably exaggerates differences between layers. The slab's free faces can set its gap. The melt's height is fixed by an assumed volume for each oxide, which the added thickness mostly repeats.", "note": "This is one small glass. Its step scatters from glass to glass by 0.6 to 1.2 V, depending on the layer, so only the mean of many is a prediction. A state's shares are as the DFT code divides it among the atoms, and another division would give other shares.", "zero_of_the_shifts": "The blank only adds HfO₂ to HfO₂, which should shift nothing, yet its vacuum step lies 0.41 ± 0.05 V from that of the stack with no layer, for an unknown cause. So the zero of these shifts is unsure by about that much, and those from the blank were mostly more negative than the measured ones.", "threshold_shift_of_all_cells_V": {"mean": -1.608, "standard_error": 0.092, "cells": 128, "mean_from_the_stack_with_no_layer": -1.198}, "r2SCAN": {"vacuum_step_hafnia_less_silica_eV": 0.103, "slab_gap_eV": 3.13, "highest_filled_state_shares": {"O": 0.93, "Si": 0.01, "Hf": 0.05, "Sr": 0.01}, "lowest_empty_state_shares": {"O": 0.65, "Si": 0.23, "Hf": 0.0, "Sr": 0.12}, "threshold_shift_V": -1.83, "largest_force_left_eV_per_angstrom": 0.077, "dopants": {"Sr": {"effective_coordination_number": 5.02, "oxygen_bond_angstrom": 2.52, "share_of_its_oxygens_on_Si": 0.68, "share_of_its_oxygens_on_Hf": 0.38}}, "Si_O_Si_bridges": 39, "oxygens_on_one_Si": 18, "O_O_bonds": 0}, "structure_from_the_learned_potentials": {"cell_angstrom": [10.5, 10.5, 30.0], "elements": "O O O Si O Si Si Si Si O O O Si O O Si O O Si O Si O O Si O Si O Si O Si O O O O O Si O O Si O Si O O O O O O Si O O O O O O O Si O Si Si Si Si O Si O O O O O Si O O O O Hf O Hf Hf O O O O O O O O O Hf Hf O O O Hf O Hf O O O O Hf O Hf O O O Hf O Hf Hf O O O O Hf Hf Hf O Hf Hf O Hf O O O Hf Hf Hf O O O Hf O Hf O O O O O O O O Hf O O O O O O Sr O Sr Sr O Sr Sr O O O Sr Sr Sr O O Sr Sr Sr O Sr O", "tags": "101001111001011111000011000010001111110101010010000100011110101101010100221221221222211121211122222122112111212212211112111122121221112121111222111111111111111111111111", "positions_angstrom": [[0.353, 3.884, 9.916], [8.64, 5.703, 7.495], [2.362, 9.806, 9.112], [5.654, 4.928, 6.685], [6.681, 10.021, 8.794], [6.102, 1.008, 9.064], [6.686, 2.362, 12.882], [2.414, 4.207, 15.893], [1.544, 4.78, 9.223], [6.353, 4.644, 8.131], [8.553, 8.902, 7.376], [1.66, 2.87, 12.057], [1.719, 0.686, 8.476], [4.043, 9.914, 14.8], [7.999, 6.073, 12.266], [8.403, 1.091, 10.724], [4.923, 1.078, 10.116], [2.149, 7.8, 10.646], [2.967, 1.622, 5.906], [2.766, 3.223, 5.595], [8.082, 9.222, 8.874], [2.188, 3.916, 7.964], [7.47, 7.791, 9.438], [0.694, 2.587, 10.83], [8.873, 7.211, 5.347], [7.969, 4.474, 8.341], [9.904, 9.843, 5.335], [2.728, 4.519, 6.549], [5.121, 1.966, 12.862], [0.227, 0.651, 5.876], [0.451, 7.987, 6.717], [4.494, 1.259, 5.413], [9.784, 1.802, 11.179], [8.928, 10.158, 9.963], [8.201, 4.646, 9.932], [2.979, 8.267, 9.371], [1.415, 1.499, 9.821], [2.437, 10.213, 12.828], [8.563, 2.838, 5.954], [3.71, 4.092, 14.888], [8.208, 5.837, 5.924], [7.44, 1.81, 9.651], [2.876, 1.287, 7.501], [1.328, 9.58, 15.195], [8.455, 3.114, 7.567], [5.592, 3.574, 5.819], [3.142, 4.643, 17.324], [9.53, 8.482, 6.163], [0.432, 0.506, 7.492], [6.58, 5.996, 5.876], [1.726, 0.815, 5.214], [2.643, 5.048, 10.344], [4.114, 5.325, 6.81], [0.811, 6.047, 8.503], [7.326, 1.817, 5.538], [8.003, 7.72, 12.589], [7.492, 1.035, 12.097], [6.094, 7.56, 10.315], [7.787, 7.184, 15.562], [1.43, 6.865, 7.251], [2.61, 9.315, 14.228], [1.761, 5.754, 6.1], [7.283, 5.094, 11.203], [7.399, 2.548, 14.283], [8.563, 4.352, 5.268], [9.155, 6.365, 15.366], [5.712, 1.647, 7.652], [4.646, 8.174, 9.803], [5.797, 2.002, 6.081], [6.56, 8.243, 11.757], [2.737, 7.598, 7.881], [9.898, 2.016, 5.572], [8.194, 3.055, 22.972], [9.668, 10.054, 24.357], [6.79, 3.011, 18.997], [9.67, 3.054, 24.357], [1.831, 8.304, 23.254], [6.908, 8.296, 21.22], [0.464, 4.802, 24.724], [2.944, 6.554, 22.969], [9.68, 1.086, 20.086], [5.665, 6.556, 22.775], [8.523, 1.306, 24.785], [3.272, 4.804, 24.783], [8.192, 6.558, 22.973], [7.824, 4.538, 17.161], [5.762, 2.895, 20.664], [2.893, 8.13, 19.339], [0.463, 8.305, 24.728], [1.505, 6.539, 19.017], [5.664, 10.055, 22.776], [6.095, 10.085, 20.667], [3.136, 8.182, 17.41], [0.125, 6.508, 20.594], [0.417, 3.054, 22.769], [5.712, 1.304, 24.732], [2.946, 3.055, 22.969], [8.523, 8.307, 24.786], [4.418, 3.053, 24.359], [4.688, 1.029, 20.394], [7.081, 1.306, 23.261], [3.271, 1.305, 24.782], [2.783, 7.739, 13.829], [9.364, 3.231, 18.871], [7.083, 4.806, 23.259], [9.385, 1.404, 16.811], [5.749, 6.74, 20.59], [0.339, 9.952, 20.468], [0.415, 10.053, 22.77], [6.593, 4.84, 20.975], [0.415, 6.555, 22.77], [8.524, 4.807, 24.784], [8.5, 8.296, 18.794], [7.079, 8.306, 23.262], [1.833, 4.803, 23.254], [1.53, 1.352, 21.148], [2.64, 4.807, 19.293], [2.957, 1.548, 19.544], [9.486, 4.816, 20.789], [4.415, 10.054, 24.36], [1.626, 8.209, 21.088], [6.74, 1.156, 16.967], [1.552, 4.824, 21.079], [8.097, 4.865, 19.036], [1.832, 1.305, 23.253], [9.668, 6.555, 24.357], [10.204, 9.341, 18.45], [5.712, 4.804, 24.729], [1.514, 3.03, 19.1], [4.416, 6.553, 24.359], [5.667, 3.054, 22.775], [8.213, 1.51, 18.393], [9.47, 6.456, 18.744], [7.374, 10.064, 19.095], [3.27, 8.304, 24.781], [4.765, 8.735, 19.862], [0.463, 1.306, 24.725], [7.038, 1.355, 21.199], [1.471, 5.463, 15.46], [9.554, 8.293, 20.668], [0.061, 2.982, 20.529], [2.943, 10.055, 22.97], [8.192, 10.056, 22.973], [5.711, 8.304, 24.734], [5.979, 5.94, 10.615], [7.654, 8.161, 14.121], [3.455, 1.297, 17.69], [5.866, 3.432, 16.44], [9.384, 8.317, 12.116], [4.932, 10.038, 17.151], [0.549, 7.453, 16.601], [6.722, 3.719, 11.876], [0.691, 9.61, 11.335], [4.23, 3.302, 10.817], [6.941, 6.719, 19.04], [2.089, 10.109, 19.342], [3.95, 6.287, 19.877], [1.714, 6.136, 12.461], [9.657, 3.973, 15.835], [4.04, 6.688, 15.687], [8.079, 8.372, 16.719], [1.526, 2.848, 15.83], [8.097, 0.203, 15.262], [4.829, 10.091, 12.168], [1.122, 0.623, 17.051], [6.345, 6.514, 15.691], [2.883, 1.894, 14.023], [3.973, 3.431, 19.976]]}, "structure_after_r2SCAN": {"cell_angstrom": [10.5, 10.5, 30.0], "elements": "O O O Si O Si Si Si Si O O O Si O O Si O O Si O Si O O Si O Si O Si O Si O O O O O Si O O Si O Si O O O O O O Si O O O O O O O Si O Si Si Si Si O Si O O O O O Si O O O O Hf O Hf Hf O O O O O O O O O Hf Hf O O O Hf O Hf O O O O Hf O Hf O O O Hf O Hf Hf O O O O Hf Hf Hf O Hf Hf O Hf O O O Hf Hf Hf O O O Hf O Hf O O O O O O O O Hf O O O O O O Sr O Sr Sr O Sr Sr O O O Sr Sr Sr O O Sr Sr Sr O Sr O", "tags": "101001111001011111000011000010001111110101010010000100011110101101010100221221221222211121211122222122112111212212211112111122121221112121111222111111111111111111111111", "positions_angstrom": [[0.328, 3.876, 9.884], [8.64, 5.703, 7.495], [2.331, 9.802, 9.099], [5.654, 4.928, 6.685], [6.681, 10.021, 8.794], [6.107, 1.017, 9.066], [6.667, 2.38, 12.793], [2.122, 4.296, 15.47], [1.536, 4.773, 9.217], [6.353, 4.644, 8.131], [8.553, 8.902, 7.376], [1.634, 2.875, 12.022], [1.719, 0.686, 8.476], [3.946, 9.856, 14.604], [7.853, 6.04, 12.238], [8.402, 1.084, 10.694], [4.936, 1.103, 10.122], [2.135, 7.749, 10.594], [2.967, 1.622, 5.906], [2.766, 3.223, 5.595], [8.082, 9.222, 8.874], [2.188, 3.916, 7.964], [7.447, 7.77, 9.351], [0.671, 2.58, 10.804], [8.873, 7.211, 5.347], [7.969, 4.474, 8.341], [9.904, 9.843, 5.335], [2.728, 4.519, 6.549], [5.131, 1.92, 12.934], [0.227, 0.651, 5.876], [0.451, 7.987, 6.717], [4.494, 1.259, 5.413], [9.761, 1.813, 11.168], [8.938, 10.154, 9.948], [8.186, 4.646, 9.928], [2.967, 8.267, 9.358], [1.401, 1.507, 9.801], [2.459, 10.26, 12.592], [8.563, 2.838, 5.954], [3.419, 4.179, 14.456], [8.208, 5.837, 5.924], [7.465, 1.809, 9.61], [2.876, 1.287, 7.501], [1.173, 9.721, 14.843], [8.455, 3.114, 7.567], [5.592, 3.574, 5.819], [2.842, 4.754, 16.896], [9.53, 8.482, 6.163], [0.432, 0.506, 7.492], [6.58, 5.996, 5.876], [1.726, 0.815, 5.214], [2.632, 5.015, 10.331], [4.114, 5.325, 6.81], [0.811, 6.047, 8.503], [7.326, 1.817, 5.538], [7.931, 7.697, 12.469], [7.463, 1.025, 12.045], [6.058, 7.554, 10.21], [7.582, 7.253, 15.336], [1.43, 6.865, 7.251], [2.502, 9.34, 13.987], [1.761, 5.754, 6.1], [7.179, 5.087, 11.134], [7.477, 2.676, 14.112], [8.563, 4.352, 5.268], [8.928, 6.411, 15.124], [5.712, 1.647, 7.652], [4.627, 8.201, 9.724], [5.797, 2.002, 6.081], [6.521, 8.24, 11.63], [2.737, 7.598, 7.881], [9.898, 2.016, 5.572], [7.957, 3.104, 22.571], [9.431, 10.103, 23.955], [6.514, 3.051, 18.612], [9.433, 3.104, 23.955], [1.594, 8.353, 22.852], [6.688, 8.342, 20.798], [0.227, 4.852, 24.323], [2.707, 6.603, 22.568], [9.447, 1.125, 19.735], [5.428, 6.605, 22.374], [8.286, 1.355, 24.384], [3.034, 4.854, 24.382], [7.955, 6.607, 22.571], [7.539, 4.596, 16.832], [5.494, 2.946, 20.274], [2.648, 8.165, 18.967], [0.226, 8.354, 24.326], [1.248, 6.584, 18.627], [5.427, 10.104, 22.374], [5.84, 10.137, 20.296], [2.86, 8.242, 17.044], [-0.113, 6.541, 20.229], [0.18, 3.103, 22.367], [5.475, 1.353, 24.33], [2.709, 3.104, 22.567], [8.286, 8.356, 24.384], [4.181, 3.102, 23.958], [4.454, 1.075, 19.93], [6.844, 1.355, 22.859], [3.033, 1.354, 24.381], [2.593, 7.768, 13.62], [9.089, 3.273, 18.539], [6.846, 4.854, 22.857], [9.139, 1.42, 16.534], [5.487, 6.794, 20.2], [0.125, 10.0, 20.094], [0.178, 10.102, 22.368], [6.347, 4.889, 20.566], [0.178, 6.604, 22.369], [8.287, 4.856, 24.383], [8.238, 8.332, 18.549], [6.842, 8.355, 22.861], [1.596, 4.852, 22.852], [1.316, 1.414, 20.738], [2.381, 4.855, 18.888], [2.716, 1.616, 19.113], [9.249, 4.86, 20.443], [4.178, 10.103, 23.958], [1.405, 8.261, 20.692], [6.493, 1.198, 16.624], [1.318, 4.864, 20.672], [7.837, 4.915, 18.701], [1.595, 1.354, 22.851], [9.431, 6.604, 23.955], [9.974, 9.357, 18.133], [5.475, 4.853, 24.328], [1.254, 3.081, 18.684], [4.178, 6.602, 23.958], [5.43, 3.103, 22.373], [7.952, 1.55, 18.086], [9.211, 6.504, 18.425], [7.125, 10.117, 18.736], [3.033, 8.354, 24.38], [4.527, 8.769, 19.474], [0.226, 1.354, 24.323], [6.783, 1.41, 20.791], [1.181, 5.523, 14.978], [9.333, 8.342, 20.355], [-0.17, 3.03, 20.154], [2.706, 10.104, 22.568], [7.955, 10.105, 22.571], [5.474, 8.354, 24.333], [5.915, 5.944, 10.505], [7.537, 8.271, 13.935], [3.215, 1.39, 17.238], [5.616, 3.436, 16.17], [9.328, 8.207, 11.962], [4.74, 10.06, 16.921], [0.302, 7.485, 16.304], [6.586, 3.696, 11.748], [0.661, 9.492, 11.285], [4.081, 3.234, 10.966], [6.679, 6.768, 18.661], [1.878, 10.168, 18.947], [3.706, 6.325, 19.449], [1.626, 5.961, 12.48], [9.344, 3.97, 15.491], [3.858, 6.729, 15.443], [7.858, 8.432, 16.479], [1.256, 2.927, 15.489], [7.892, 0.209, 15.003], [4.841, 10.066, 12.13], [0.843, 0.653, 16.742], [6.129, 6.612, 15.376], [2.803, 1.796, 14.027], [3.723, 3.482, 19.543]]}, "run_times": ["melt and quench of 2 cells with the learned potential PET-MAD, 64 runs (168 atoms): 3,206 to 5,577 s each on 4 vCPUs (AMD EPYC, Intel Xeon).", "r²SCAN relaxation, 128 runs (168 atoms): 98 to 1,326 s each on 16 vCPUs (AMD EPYC, Intel Xeon).", "HSE06 single point, 4 runs (168 atoms): 426 to 1,154 s each on 16 vCPUs (AMD EPYC, Intel Xeon)."]}